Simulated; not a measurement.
{"formula": "GdAl0.875Ga0.125O3", "space_group": "Pnma", "property": "random alloy", "of": {"alloy": "GdAl1-xGaxO3", "x": 0.125}, "method": {"name": "r²SCAN on a special quasirandom cell of 80 atoms, at 0 K and without the entropy of mixing; the gap is HSE06's without spin–orbit coupling, from that cell's highest filled level to its lowest empty one", "program": "The DFT code, and icet 4.0 for the arrangement"}, "notes": ["The gap is that of one small arrangement, whose outermost levels may lie on a few atoms, so it can differ in a larger cell.", "In our tests two codes' mixing energies differed by up to 1.3 meV per atom, which here would be 0.06 eV in the interaction parameter.", "r²SCAN can choose the wrong magnetic order for an end member, or give one to a crystal that really has none.", "The cell holds only 2 Ga atoms, so it is a rough stand-in for a random alloy.", "The distances are means over each shared site's 6 nearest atoms.", "Our list of phases has no other structure of this formula, so none was compared."], "values": {"band_gap_eV": 6.95, "mixing_energy_meV_per_atom": 3.2, "interaction_parameter_eV_per_shared_site": 0.145, "formation_energy_eV_per_atom": -3.496, "net_spin_moment_μB_per_atom": 0.0, "mean_sizes_of_spin_moments_in_atomic_spheres_μB": {"Gd": 6.86}, "density_g_per_cm3": 7.53, "volume_Å3_per_atom": 10.48, "volume_above_vegards_law_percent": 0.1, "mean_nearest_neighbour_distances_Å": {"Al–O": 1.91, "Ga–O": 1.96}}, "structure": {"cell": {"a": 5.337, "b": 7.468, "c": 5.258}, "sites": [["Gd", "4c", 0.043, 0.25, 0.4902], [{"Al": 0.875, "Ga": 0.125}, "4a", 0, 0, 0], ["O", "4c", 0.4831, 0.25, 0.5772], ["O", "8d", 0.2124, 0.541, 0.7128]], "relaxed_in": "r²SCAN", "starting_structure": "one between the relaxed GdAlO3 and GdGaO3, both begun in the structure of GdAlO3, which is a measured one from the Crystallography Open Database"}, "ground_state": {"method": "r²SCAN", "program": "dft", "energy_above_hull_meV_per_atom": 6}, "notes_on_the_results": {"notes": ["The cell's spins were started in the antiferromagnetic order that was found for GdAlO3. No other start was tried, so a lower state may exist, and a real alloy's spins may be disordered. The mixing energy is taken from each end member's own lowest state, which for GdGaO3 is antiferromagnetic.", "The structure is the supercell's average, in GdAlO3's symmetry, and the atoms lie up to 0.06 Å from its sites. A learned potential took the relaxation's first steps, and DFT finished it.", "The formation energy is relative to ferromagnetic hcp Gd, fcc Al, α-Ga and O₂ molecules."], "on_the_method": {"known_error": "In our tests on 19 crystals other than halides to which it gave over 6 eV, HSE06 missed the measured gap, mostly an edge of absorption, by 0.65 eV on average, and was usually too narrow."}}, "run_times": {"this_property": ["r²SCAN single point, 23 runs (20 atoms, spin-polarised): from 13 s (54 k-points, light settings) to 69 s (200 k-points) on 4 vCPUs, summing to 8.6 min.", "r²SCAN single point, 22 runs (spin-polarised): from 7 s (40 atoms, 3×3×3 k-mesh, light settings) to 3.6 min (80 atoms, 48 k-points) on 16 vCPUs (AMD EPYC), summing to 8.9 min.", "r²SCAN relaxation, 4 runs (spin-polarised): from 8 s (20 atoms, 54 k-points, 6 steps) to 3.2 min (80 atoms, 3×3×3 k-mesh, 5 steps) on 16 vCPUs (AMD EPYC), summing to 3.9 min.", "r²SCAN single point with band energies, 5 runs (spin-polarised): from 32 s (20 atoms, 200 k-points, bands at 81 k-points) to 5.6 min (80 atoms, 48 k-points, bands at 37 k-points) on 16 vCPUs (AMD EPYC), summing to 13 min.", "r²SCAN single point with band energies, 2 runs (20 atoms, 200 k-points, spin-polarised): 1.7 min (bands at 22 k-points) and 2.5 min (bands at 18 k-points) on 4 vCPUs (Intel Xeon Platinum 8488C).", "The learned potential PET-OMat, first guess at the structure, which DFT may not use (20 atoms): 8 s on 4 vCPUs (Intel Xeon).", "The learned potential PET-OMat, relaxations of the shaken end members, with the choice of their supercell (80 atoms): 21 s on 4 vCPUs (Intel Xeon).", "icet and the learned potential PET-OMat, search for a special quasirandom structure, and its relaxation to start DFT from (80 atoms): 23 s on 4 vCPUs (Intel Xeon).", "HSE06 single point with band energies (80 atoms, 8 k-points, bands at 1 k-point, spin-polarised): 4.1 min on 32 vCPUs (AMD EPYC).", "Together these used 9.9 vCPU-hours.", "Its runs, timed or not, include those on its pure end members."]}}